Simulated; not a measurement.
{"formula": "MnNbF6", "space_group": "P-1", "property": "magnetic ground state among collinear orders", "method": {"name": "r²SCAN+U (U = 1.7 eV on Mn)", "program": "dft", "known_error": "On oxides and halides with a U in our tests, it told rightly whether a magnet has a net moment or is an antiferromagnet in 158 of 184, missed measured ordered moments by 0.3 μB on average, and gave an order to 10 of 11 that really have none. Its competing phases and elements may have used one too. Put on one zero, their energies agreed within 0.13 meV per atom in nine of ten, but about one magnetic run in fifty ended in another state."}, "notes": ["The moments are spins alone, and a site's is that within a sphere whose radius is about 0.4 of its atom's shortest bond. That holds only a third to three quarters of a 4d or 5d ion's spin."], "caution": "Some of these results are doubtful; see the notes after them.", "values": {"magnetic_order": "antiferromagnetic", "kind_of_order_is_decided_in_this_method": false, "net_moment_μB_per_formula_unit": 0.0, "site_moments_μB": {"Mn": [4.25, -4.25], "Nb": [0.48, -0.48]}, "list_of_orders_from_another_structure_or_filling": [{"order": "the ground state's order (spins opposed in 2/3 of the Mn–Nb pairs at 3.89 Å)", "energy_meV_per_magnetic_atom": -77}, {"order": "spins opposed in 1/3 of the Mn–Nb pairs at 3.89 Å", "energy_meV_per_magnetic_atom": -75}, {"order": "spins opposed in 7/12 of the Mn–Nb pairs at 3.89 Å", "energy_meV_per_magnetic_atom": -75}, {"order": "spins opposed in 5/12 of the Mn–Nb pairs at 3.89 Å", "energy_meV_per_magnetic_atom": -73}, {"order": "parallel spins", "energy_meV_per_magnetic_atom": 0}, {"order": "Mn opposed to Nb (spins opposed in all of the Mn–Nb pairs at 3.89 Å)", "energy_meV_per_magnetic_atom": 2.5}]}, "structure": {"cell": {"a": 5.231, "b": 5.313, "c": 5.599, "alpha": 64.14, "beta": 64.56, "gamma": 62.1}, "sites": [["Mn", "1a", 0, 0, 0], ["Nb", "1h", 0.5, 0.5, 0.5], ["F", "2i", 0.1546, 0.3672, 0.7414], ["F", "2i", 0.2592, 0.8629, 0.2631], ["F", "2i", 0.3635, 0.7398, 0.7521]], "relaxed_in": "r²SCAN+U (U = 1.7 eV on Mn)", "starting_structure": "a measured one from the Crystallography Open Database"}, "ground_state": {"method": "r²SCAN+U", "program": "dft", "energy_above_hull_meV_per_atom": 0}, "notes_on_the_results": {"notes": ["By their coarse meshes of k-points, the list's energies can be several meV off.", "The crystal's relaxation began in space group R-3 with 8 atoms in the primitive cell, and didn't keep that symmetry.", "The magnetic order is undecided, since the lowest states are too close to rank with confidence. One of them has a net moment of 4.0 μB per formula unit, and the values are for another. Spins are opposed in all of the Mn–Nb pairs at 3.88 Å and in half at 3.93 Å. The spins form alternating (1 −1 0) layers, 2.7 Å apart. The pairs that F bridges at over 140° are Mn–F–Nb at 3.88 Å (142°), all opposed; and Mn–F–Nb at 3.93 Å (147°), half opposed.", "This is the lowest state found from ten collinear starts. The list's distances and energies, per Mn or Nb atom, are from rougher runs with fewer k-points, on the structure to which parallel spins first relaxed. With the two compared states relaxed and with the full k-points, this state lies 10.0 meV per Mn or Nb atom below parallel spins. The gap depends on the order: in r²SCAN+U and on the same k-points, another state, with a net moment of 4.0 μB per formula unit, has a gap that is 0.12 eV narrower. The list leaves out further states, from −72 up. In the list, the states at 0 and +2.5 are metals.", "The starting structure's symmetry leaves electrons in a partly filled degenerate level, which this order's lower symmetry splits. Parallel spins weren't found with the same distortion, so the small difference between the two may hold more than a coupling of the spins.", "The list is from before parallel spins gained 87 meV per Mn or Nb atom, so its differences hold much of that gain, and aren't couplings of the spins.", "The crystal has moments on Nb, which has no U, and in our tests on such compounds the gap in r²SCAN+U was typically a third of HSE06's."]}}